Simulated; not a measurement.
{"formula": "CeYGa2Br2", "space_group": "P3m1", "property": "magnetic ground state among collinear orders", "method": {"name": "r²SCAN+rVV10", "program": "dft", "known_error": "On compounds of Ce, Yb and the actinides in our tests, it told rightly whether a magnet has a net moment or is an antiferromagnet in 29 of 41, and gave moments to 30 of 43 that have no magnetic order. Its competing phases and elements may have used any of our builds. Put on one zero, their energies agreed within 0.13 meV per atom in nine of ten, but about one magnetic run in fifty ended in another state."}, "notes": ["The moments are spins alone, and a site's is that within a sphere whose radius is about 0.4 of its atom's shortest bond.", "r²SCAN leaves the 4f electron of trivalent Ce at the Fermi level, which can make an insulator a metal. A partly filled 4f shell has several states in r²SCAN, and a calculation can end in one that is up to 0.1 eV per atom above the lowest.", "Without a U, r²SCAN+rVV10 can turn an insulating oxide or halide with moments into a metal.", "r²SCAN+rVV10 can give a metal moments that are too large, or that the real one lacks, and can choose the wrong order.", "The moment on Ce is the spin alone, without the orbital moment, which opposes the spin and is usually larger."], "caution": "Some of these results are doubtful; see the notes after them.", "values": {"magnetic_order": "antiferromagnetic", "kind_of_order_is_decided_in_this_method": false, "net_moment_μB_per_formula_unit": 0.0, "site_moments_μB": {"Ce": [1.04, -1.04]}, "list_of_orders": null}, "structure": {"cell": {"a": 4.158, "c": 10.831}, "sites": [["Ce", "1a", 0, 0, 0], ["Y", "1a", 0, 0, 0.3858], ["Ga", "1b", "1/3", "2/3", 0.1681], ["Ga", "1c", "2/3", "1/3", 0.2282], ["Br", "1b", "1/3", "2/3", 0.5451], ["Br", "1c", "2/3", "1/3", 0.8273]], "relaxed_in": "r²SCAN+rVV10", "starting_structure": "a calculated one from the Open Quantum Materials Database"}, "ground_state": {"method": "r²SCAN+rVV10", "program": "dft", "energy_above_hull_meV_per_atom": 4}, "notes_on_the_results": {"notes": ["The magnetic order is undecided, since the states that were compared may fill their orbitals differently. The values are for the one that ends lowest. Spins are opposed in 2/3 of the Ce–Ce pairs at 4.16 Å. The spins form alternating (100) layers, 3.6 Å apart.", "This is the lowest state found from six collinear starts. With the two compared states relaxed and with the full k-points, this state lies 4.6 meV per Ce below parallel spins.", "The rougher runs and the final ones disagree, so the differences from parallel spins in the rougher runs aren't couplings of the spins, and the order is in doubt.", "Two rougher runs on one structure, from the same starting spins, ended 38 meV per atom apart, probably in different states of the electrons, so the differences between the crystal's magnetic orders are in doubt."]}}